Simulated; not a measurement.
{"formula": "In2O3", "space_group": "Ia-3", "property": "a dopant's or impurity's charge states, levels and formation energy", "of": {"defect": "interstitial Ti"}, "series": ["Guests between the atoms in In2O3 (Ia-3)", "Ti between the atoms in different crystals"], "results": {"r²SCAN": {"method": {"name": "r²SCAN supercell at one k-point, searched from several starting structures in PBEsol, corrected for its size, and set against HSE06's band edges, with the energies of the states that are stable or nearly so from a larger supercell of 160 atoms", "program": "VASP 6.6.1 for the supercells and the alignment of the band edges, and our DFT code for the host's permittivities, gap in HSE06 and competing phases, with our own scripts for the search, the relaxations and the size correction", "known_error": "As it's run here, against 10 measured levels of interstitials (all in Si or Ge), this method was 0.08 eV off on average, or 7% of the gap (18% at worst), where guessing mid-gap is 27% off. Any that it didn't find in the gap (2) count as at its edge. That passed our mark. The tests of the method as it's run here weren't blind: the calculation, and our rules for which values count, were refined after results on those cases had been seen, though nothing was fitted to them. Formation energies were checked only for 8 interstitial 3d metals in Si, and were 0.43 eV (16%) from measured ones on average, and mostly too low.", "formation_energies": "They are VASP's, all lowered by 0.28 eV, which is our DFT code's difference from it on single points at a charge of +4, each with its own elements. That is because VASP's PAW files here are lighter."}, "values": {"host_band_gap_in_HSE06_eV": 2.6, "stable_charges": [4, 3, 2], "further_charges_may_be_stable": true, "transition_levels": [{"charges": "+4/+3", "rests_on": "the carrier's orbital in the distorted cell without it, which avoids self-interaction", "above_valence_band_eV": 1.74, "below_conduction_band_eV": 0.87, "kind": "electron localised at the defect"}, {"charges": "+3/+2", "above_valence_band_eV": null, "below_conduction_band_eV": null}], "formation_energy_with_fermi_level_at_valence_band_top_eV": {"+4": -6.43, "+3": -4.7, "+2": null}, "formation_energy_with_fermi_level_in_mid_gap_eV": -1.22, "growth_for_these_energies": {"favours_the_defect": "most", "chemical_potentials_from_elements_at_0_K_eV": {"Ti": -3.86}, "in_equilibrium_with": ["solid InO from Alexandria", "solid In₂TiO₅ from the Materials Project"]}, "unpaired_electrons": {"+4": 0, "+3": 1}}, "bader_charges": {"method": "Bader's partition of r²SCAN's density in our DFT code, on VASP's structures and spins, in units of e. They are usually much smaller than formal charges.", "by_the_cell's_charge": {"+4": {"guest": 2.23, "nearest_neighbours": [{"element": "O", "count": 6, "mean_charge": -1.27, "in_the_perfect_crystal": -1.3}]}}}, "second_code": {"method": "Our DFT code repeated the stable states in r²SCAN as single points on VASP's structures and spins, with its own PAW files and its own energies of the elements. It then searched each for a lower electronic state, with the spin free and the atoms held. The structures, the band edges, any change in a larger supercell and any hydrogen-like estimate are taken from the first calculation, so those aren't checked. For a localised carrier only the closed shell at its structure was repeated, since its energy is taken from that.", "levels_above_valence_band": {"(+4/+3)": {"VASP_eV": 1.74, "dft_eV": 1.81, "difference_as_percent_of_the_gap": 2.9}}, "formation_energy_from_the_elements_in_mid_gap": {"VASP_eV": -4.8, "dft_eV": -5.08, "difference_as_percent": -5.9}, "search_by_charge": {"+4": "It found no state more than 0.05 eV lower."}}}, "HSE06": {"method": {"name": "HSE06 supercell at one k-point, with the atoms relaxed from where r²SCAN left them after a search in PBEsol, and corrected for its size, with r²SCAN's changes of energy in a larger supercell of 160 atoms", "program": "Our DFT code, after the semilocal runs in VASP 6.6.1, with our own scripts for the search, the relaxations and the size correction", "known_error": "As it's run here, against 9 measured levels of interstitials (all in Si or Ge), this method was 0.13 eV off on average, or 12% of the gap (28% at worst), where guessing mid-gap is 26% off. Any that it didn't find in the gap (2) count as at its edge. That missed our pass mark, since it lacked over a fifth of the levels. It gave no value for 1 more. The tests of the method as it's run here weren't blind: the calculation, and our rules for which values count, were refined after results on those cases had been seen, though nothing was fitted to them."}, "values": {"host_band_gap_eV": 2.61, "stable_charges": null, "transition_levels": [{"charges": "+4/+3", "above_valence_band_eV": 2.06, "below_conduction_band_eV": 0.55}, {"charges": "+3/+2", "above_valence_band_eV": null, "below_conduction_band_eV": null}, {"charges": "+2/+1", "above_valence_band_eV": null, "below_conduction_band_eV": null}, {"charges": "+1/0", "above_valence_band_eV": null, "below_conduction_band_eV": null}], "capture_of_a_carrier": {"charge_before": 3, "captures": "hole", "zero_phonon_line_eV": 2.06, "relaxation_energy_eV": 1.25, "mean_phonon_energy_meV": 61, "huang_rhys_factor": 20.4, "classical_barrier_to_nonradiative_capture_eV": 0.13, "emission_peak_if_radiative_eV": 0.81, "emission_width_at_300_K_eV": 0.71}}}, "DD-RSH-CAM": {"method": {"name": "DD-RSH-CAM supercell at one k-point, with the atoms relaxed from where r²SCAN left them after a search in PBEsol, and corrected for its size, with r²SCAN's changes of energy in a larger supercell of 160 atoms", "program": "Our DFT code, after the semilocal runs in VASP 6.6.1, with our own scripts for the search, the relaxations and the size correction", "known_error": "As it's run here, against 9 measured levels of interstitials (all in Si or Ge), this method was 0.23 eV off on average, or 20% of the gap (54% at worst), and mostly too high, where guessing mid-gap is 26% off. Any that it didn't find in the gap (2) count as at its edge. That missed our pass mark, since it lacked over a fifth of the levels. It gave no value for 1 more. The tests of the method as it's run here weren't blind: the calculation, and our rules for which values count, were refined after results on those cases had been seen, though nothing was fitted to them."}, "values": {"host_band_gap_eV": 3.68, "stable_charges": null, "transition_levels": [{"charges": "+4/+3", "above_valence_band_eV": 2.72, "below_conduction_band_eV": 0.96}, {"charges": "+3/+2", "above_valence_band_eV": null, "below_conduction_band_eV": null}, {"charges": "+2/+1", "above_valence_band_eV": null, "below_conduction_band_eV": null}, {"charges": "+1/0", "above_valence_band_eV": null, "below_conduction_band_eV": null}], "capture_of_a_carrier": {"charge_before": 3, "captures": "hole", "zero_phonon_line_eV": 2.72, "relaxation_energy_eV": 1.4, "mean_phonon_energy_meV": 64, "huang_rhys_factor": 21.9, "classical_barrier_to_nonradiative_capture_eV": 0.31, "emission_peak_if_radiative_eV": 1.31, "emission_width_at_300_K_eV": 0.77}}}}, "formation_energy_from_the_elements_in_mid_gap": {"about": "The guest comes from its element at 0 K, and any atom that it replaces returns to its own, so no compound limits their chemical potentials. The Fermi level is in the middle of HSE06's gap, and each method has its own lowest charge there. The elements have r²SCAN's structures and magnetic orders in each method, but for weak moments and moves worth under 0.05 eV, and any change that r²SCAN found in a larger supercell is added in each. Unless it's noted otherwise, the r²SCAN and rev-vdW-DF2 values are VASP's, shifted by our DFT code's difference from it on single points in r²SCAN. The HSE06 value comes from the same code and supercells as its levels, with no dispersion forces. The rev-vdW-DF2 value comes from single points in VASP on r²SCAN's structures and spins, at each charge within 0.5 eV of the lowest in r²SCAN. HSE06's and rev-vdW-DF2's formation energies haven't been checked against measurements. The shift of VASP's values is 0.28 eV downwards.", "r²SCAN": {"program": "VASP, shifted towards our DFT code", "charge": 4, "energy_eV": -5.08}, "HSE06": {"no_value": "It isn't settled in this method."}, "rev-vdW-DF2": {"program": "VASP, shifted towards our DFT code", "charge": 4, "energy_eV": -4.9}, "agreement": {"on_the_sign": "they agree", "spread_eV": 0.18, "spread_as_percent_of_the_mean_size": 4}}, "explaining_quantities": {"about": "These are for the first supercell, and the charges that came out stable, except those whose energy is only an estimate. Each functional relaxes from the last one's structure, and stops once it's predicted to gain under 8 meV more (16 in r²SCAN, after its first step), so distances may be a few hundredths of an Å off its own minimum, or still the last one's. One k-point can split bonds that should be equal, by as much as 6% for a soft centre in a narrow gap, and so a splitting of that size doesn't show a real distortion. A guest's move off its site may be false too. Orbitals are Kohn–Sham ones at the supercell's one k-point, which misses the band edges, and count from that functional's own valence-band top with no correction for the cell's charge, so they aren't transition levels. The nearest atoms needn't all be bonded.", "host_band_edges_on_r²SCAN's_structure_with_the_mean_potentials_aligned": {"r²SCAN": {"valence_band_top_eV": 0.0, "conduction_band_bottom_eV": 1.66}, "HSE06": {"valence_band_top_eV": -0.75, "conduction_band_bottom_eV": 1.85}}, "host_static_permittivity_in_r²SCAN_principal_values": [10.5, 10.5, 10.5], "r²SCAN": {"moments_and_shares": "within VASP's atomic spheres", "by_charge": {"+4": {"nearest_atoms_Å": {"O": [1.89, 1.9, 1.9, 2.17, 2.19, 2.2]}, "largest_move_of_a_host_atom_Å": 0.74, "the_cell's_moment_μB": 0, "highest_filled_orbital": {"eV": -0.2, "percent_on_the_guest": 0}, "lowest_empty_orbital": {"eV": 2.23, "percent_on_the_guest": 11}}, "+3": {"nearest_atoms_Å": {"O": [1.94, 1.96, 1.97, 2.26, 2.28, 2.3]}, "largest_move_of_a_host_atom_Å": 0.68, "percent_of_the_trapped_carrier_on_the_guest": 74}}}, "HSE06": {"moments_and_shares": "Hirshfeld's and Voronoi's, in our DFT code", "by_charge": {"+4": {"is_settled": false, "nearest_atoms_Å": {"O": [1.86, 1.87, 1.87, 2.17, 2.18, 2.19]}, "largest_move_of_a_host_atom_Å": 0.73, "the_cell's_moment_μB": 0, "highest_filled_orbital": {"eV": -0.19, "percent_on_the_guest": 0}, "lowest_empty_orbital": {"eV": 3.22, "percent_on_the_guest": 3}}, "+3": {"is_settled": false, "nearest_atoms_Å": {"O": [1.95, 1.97, 1.98, 2.27, 2.29, 2.3]}, "largest_move_of_a_host_atom_Å": 0.66, "the_cell's_moment_μB": 1, "moment_on_the_guest_μB": 0.76, "highest_filled_orbital": {"eV": 1.84, "percent_on_the_guest": 65}, "lowest_empty_orbital": {"eV": 3.3, "percent_on_the_guest": 1}}}}, "DD-RSH-CAM": {"moments_and_shares": "Hirshfeld's and Voronoi's, in our DFT code", "by_charge": {"+4": {"is_settled": false, "nearest_atoms_Å": {"O": [1.85, 1.86, 1.86, 2.14, 2.16, 2.17]}, "largest_move_of_a_host_atom_Å": 0.68, "the_cell's_moment_μB": 0, "highest_filled_orbital": {"eV": -0.19, "percent_on_the_guest": 0}, "lowest_empty_orbital": {"eV": 4.35, "percent_on_the_guest": 2}}, "+3": {"is_settled": false, "nearest_atoms_Å": {"O": [1.97, 1.97, 1.98, 2.24, 2.25, 2.26]}, "largest_move_of_a_host_atom_Å": 0.62, "the_cell's_moment_μB": 1, "moment_on_the_guest_μB": 0.83, "highest_filled_orbital": {"eV": 1.48, "percent_on_the_guest": 66}, "lowest_empty_orbital": {"eV": 4.42, "percent_on_the_guest": 1}}}}}, "structure": {"host": {"relaxed_in": "r²SCAN", "relaxed_by": "our DFT code", "cell": {"a": 10.157}, "sites": [["In", "8a", 0, 0, 0], ["In", "24d", 0.2839, 0, 0.25], ["O", "48e", 0.0954, 0.1401, 0.6322]], "starting_structure": "a measured one from the Crystallography Open Database"}, "defect_in_r²SCAN": {"supercell_vectors_Å": [[0.0, 0.0, -10.157], [0.0, 10.157, 0.0], [10.157, 0.0, 0.0]], "the_16_nearest_atoms_from_the_guest_by_charge_Å": {"+4": [["O", -1.88, 0.1, 0.12], ["O", 0.12, 0.12, -1.89], ["O", 0.13, -1.89, 0.11], ["O", -0.13, 2.16, 0.17], ["O", 0.17, -0.14, 2.18], ["O", 2.19, 0.16, -0.14], ["In", -1.58, -1.6, -1.59], ["In", -1.3, 1.55, 1.9], ["In", 1.57, 1.89, -1.3], ["In", 1.9, -1.31, 1.56], ["O", -2.6, -0.16, -2.65], ["O", -2.64, -2.61, -0.15], ["O", -0.15, -2.65, -2.6], ["In", -1.18, 1.38, -3.39], ["In", -3.38, -1.2, 1.39], ["In", 1.39, -3.39, -1.19]], "+3": [["O", -1.92, 0.2, 0.18], ["O", 0.18, -1.94, 0.2], ["O", 0.2, 0.19, -1.95], ["O", 2.25, 0.18, -0.14], ["O", 0.18, -0.14, 2.27], ["O", -0.14, 2.29, 0.17], ["In", -1.52, -1.52, -1.53], ["In", 1.9, -1.27, 1.57], ["In", -1.26, 1.57, 1.9], ["In", 1.56, 1.91, -1.27], ["O", -2.63, -2.55, -0.13], ["O", -0.12, -2.62, -2.56], ["O", -2.56, -0.12, -2.63], ["In", -3.35, -1.13, 1.41], ["In", 1.42, -3.34, -1.14], ["In", -1.14, 1.42, -3.35]]}}}, "notes": {"on all the methods": ["Charges from +4 to +2 were calculated, in a supercell of 80 atoms whose images lie 10.2 Å apart. There, at one mean-value k-point, away from Γ, VASP relaxed 22 defect structures with PBEsol, and then, with r²SCAN, the best at each charge that the defect held. A relaxation stops, often at its first step in the second functional, once it is predicted to gain under 4 meV more in the first or 8 meV in the second (16 after its first step), and that gain is counted. One that runs out of steps may have up to 50 meV left. The size correction (after Kumagai and Oba) uses a static permittivity of 10.5. Of the structures in PBEsol, 12 began from random places, at a charge of +4. Where PBEsol left other forms near the best there, the lowest few were relaxed in r²SCAN too. That stage found no clearly lower state that is counted.", "Only its likeliest places and some random ones were calculated, so a lower one may have been missed.", "A guest that takes a host atom's site, and leaves that atom between the others, can count as this defect too, but the search often misses such forms. The values aren't compared with those of the two as separate defects, which may cost less.", "Only the nearest neighbours are listed, so longer bonds may be left out.", "Every value leaves out spin–orbit coupling, which in r²SCAN hardly changes the host's gap.", "The host was relaxed with its symmetry kept. On a coarser k-mesh that both codes took, VASP's gap with the supercell's PAW files differs from our DFT code's in HSE06 by +0.003 eV (+0.1%), and in DD-RSH-CAM by −0.003 eV (−0.1%).", "DD-RSH-CAM's share of exact exchange comes from the electronic permittivity in r²SCAN, and wasn't made self-consistent. Fitted to the screening in the random-phase approximation on r²SCAN's bands, its inverse range is 1.40 Å⁻¹.", "The search can still miss a lower structure. In 91 settled defects of a random sample, twelve further random starting structures at each charge that they held lowered the least energy at some Fermi level by over 0.1 eV in 11, in r²SCAN's first supercell. The median of those falls was 0.4 eV (17% of the gap), and the largest 1.9 eV. Counting unstable charges too, 27 of 424 states fell by over 0.1 eV. This record's values include no such further random structures.", "To scale any error here, 0.1 eV is 3.8% of this crystal's gap in HSE06. The tests and other runs of ours that the methods' notes cite mostly used earlier builds of the programs."], "on r²SCAN": ["Aligned by the mean electrostatic potential, HSE06's valence-band top lies 0.75 eV below r²SCAN's, and its conduction-band bottom 0.19 eV above r²SCAN's, whose gap is 1.66 eV with the supercell's settings. Unless it is said below, a deep level stays put while those edges move, so its depth changes by that edge's shift.", "With r²SCAN, VASP also relaxed the states that are stable or nearly so in a larger supercell, of 160 atoms whose images lie 14.4 Å apart, and corrected them likewise. That changed their energies by −0.38 eV at +4 and −0.28 eV at +3 with the electron trapped. The results include those changes, while the structures and the relaxation that follows a capture are the first cell's. Any other charge takes the change of the nearest one that was repeated without a trapped carrier. Counting from the valence-band top, the first cell alone gave (+4/+3) at 1.65 eV; (+3/+2) not settled; (+2/+1) not settled; (+1/0) not settled. A still larger cell might move the formation energy by up to as much again, either way.", "At the level (+4/+3) the electron is localised on a single Ti (one with 6 O neighbours). Its energy is taken from the orbital that it fills, in the distorted cell with that orbital empty, since r²SCAN would spread it out, and moves with the conduction-band bottom from r²SCAN to HSE06. The level (+3/+2) isn't given: a further electron may well be held like the one before it, but this method can't show how deeply. It isn't known whether the defect can turn negative.", "At a charge of +4, it has 6 O at 1.89 to 2.20 Å, and one In atom has moved 0.7 Å away from it. At a charge of +3 the defect has the localised electron. 74% of its orbital is on one Ti. The Ti's 6 bonds to O, of 1.89 to 2.20 Å, lengthen by between 0.05 and 0.13 Å.", "From its element at 0 K, whatever else that would form, it costs 3.86 eV less.", "The atoms then move, by 1.9 amu^½ Å in mass-weighted distance, and give 0.99 eV to phonons, so the emission peaks at 0.75 eV. Of that relaxation, 0.43 eV is the correction for the cell's size, mostly for the ions' polarisation beyond it. The motion and its forces are only those within the cell. By the forces that set off that motion, the phonons' mean energy is 59 meV, and so the Huang–Rhys factor is 17. That makes the band 0.57 eV wide at half its height in the cold, and 0.63 eV at 300 K. The two states' parabolas cross 0.14 eV up, which is the classical barrier to capture without light. Any error in HSE06's gap passes into these energies. Stiff modes rule the phonons' mean energy, so the Huang–Rhys factor is a lower bound. This isn't the light of a transition within Ti's own d or f shells, which wasn't calculated. The hole is taken from its band's edge, though by this method it first traps itself in this crystal, by 0.34 eV, which would lower the zero-phonon line by as much. In our tests of an earlier version of this method in GaN, emission peaks were 0.15 to 0.9 eV too low, or 4 to 26% of its gap.", "Where Ti has a partly filled d or f shell, its levels are less sure, since r²SCAN misplaces such a shell.", "These further numbers aren't settled. A state at a charge of +2 isn't counted, since this method can't put a further, loosely held electron on the same footing as the trapped first one. If it is counted, then by r²SCAN's own states, at +4, +3 and +2, without the trapped one, (+3/+2) lies 0.09 eV below the conduction-band bottom. A carrier in a wide orbital is counted from its band edge there, and moves with it from r²SCAN to HSE06. The energy of so spread an electron depends on the cell. At its one k-point, the perfect crystal's lowest empty level lies 0.92 eV above the conduction-band bottom.", "Whether a charge more negative than +2 is stable isn't known, since that turns on an energy that this method can't give.", "These numbers aren't settled, and are only for information. With the Fermi level at the valence-band top, the formation energy came out at −2.32 eV or less at a charge of +2, 0.18 eV or less at +1 and 2.76 eV or less at 0. A bound isn't a run's energy, but that of the next charge with a weakly bound carrier added.", "O₂ is taken as no richer than at 1000 K and 1 bar, and all else is at 0 K. With the Fermi level less than 1.61 eV above the valence-band top its energy is below zero, so it would form until it had pushed the Fermi level back.", "The size correction reaches 3.2 eV in the first supercell, so the energy at a charge of +4 is less sure. HSE06 often makes so wide a gap too narrow, by a few tenths of an eV or, in the widest, by over 2 eV, so levels may lie further from one edge or both than is given, and one just inside the true gap may be missed. The edges' error also passes into the formation energies of charged states, and of those with a shallow or localised carrier.", "The chemical potentials rest on energies at 0 K in r²SCAN, by our DFT code, of the elements, the host and any competing phases, each relaxed within its symmetry and searched for lower magnetic states in small cells. Those phases were picked from lists of known and predicted crystals by earlier calculations and learned potentials' estimates, so one may have been missed. Unmeasured cells that seem to be only the host with a little of the guest weren't counted.", "The potentials depend on a compound of which our lists have no measured structure. If it isn't really so stable, the defect would usually cost less."], "on HSE06": ["Our DFT code then relaxed the perfect cell and four of the defect's structures in HSE06, on the same lattice. The perfect cell's atoms hardly moved. The valence-band top and the gap of 2.61 eV are HSE06's by our DFT code for the crystal's own cell, whose atoms were relaxed likewise, but on a k-mesh and with its symmetry kept. That hardly changed the gap.", "At each structure's end our DFT code searched for a lower electronic state, with the net spin free. The atoms were held in that search, so it can miss a state that is lower only once they have moved. For the states that count it found none more than 0.03 eV lower.", "With r²SCAN, VASP also relaxed the states that are stable or nearly so in a larger supercell, of 160 atoms whose images lie 14.4 Å apart, and corrected them likewise. That changed their energies by −0.38 eV at +4 and −0.28 eV at +3. HSE06 wasn't run in that cell, and its energies at those charges are given the same changes. Any other charge takes the change of the nearest one that was repeated without a trapped carrier. Where its own electron is spread and not trapped, that state takes the change of the one without it.", "As the Fermi level rises through the gap, the defect's charge seems to go from +4 to +3, then +2, then +1, then 0. (+4/+3) lies 2.06 eV above the valence-band top and 0.55 eV below the conduction-band bottom. (+3/+2) isn't settled: at a charge of +2, a further electron may well be held like the one before it, but this method can't show by how much. (+2/+1) isn't settled: at a charge of +2, a further electron may well be held like the one before it, but this method can't show by how much. (+1/0) isn't settled: at a charge of +1, a further electron may well be held like the one before it, but this method can't show by how much. It isn't known whether the defect can turn negative.", "That study's energy at a charge of +3 isn't plain r²SCAN's, whose self-interaction tends to spread a carrier. The trapped electron's energy is taken from its orbital, as calculated in the same structure without that carrier. Not all of that study's levels are settled.", "At a charge of +4, it has 6 O at 1.86 to 2.19 Å, and one In atom has moved 0.7 Å away from it. At a charge of +3, with one unpaired electron and 77% of the atoms' spin on one Ti, it has 6 O at 1.95 to 2.30 Å.", "In HSE06 some of the charge is in a band at a charge of +2, so that state is left out.", "The defect's own relaxation in HSE06 gained 0.06 eV at +4 and 0.02 eV at +3. With self-interaction taken out, the study in r²SCAN traps an electron 0.87 eV from the conduction-band bottom, at a charge of +3. Methods can differ by half an eV or more on such a carrier, even on one structure.", "At a charge of +3 the defect can capture a hole from the valence-band top, which frees 2.06 eV. The atoms then move, by 2.1 amu^½ Å in mass-weighted distance, and give 1.25 eV to phonons, so the emission peaks at 0.81 eV. Of that relaxation, 0.40 eV is the correction for the cell's size, mostly for the ions' polarisation beyond it. The motion and its forces are only those within the cell. By the forces that set off that motion, the phonons' mean energy is 61 meV, and so the Huang–Rhys factor is 20. That makes the band 0.65 eV wide at half its height in the cold, and 0.71 eV at 300 K. The two states' parabolas cross 0.13 eV up, which is the classical barrier to capture without light. Any error in HSE06's gap passes into these energies. Stiff modes rule the phonons' mean energy, so the Huang–Rhys factor is a lower bound. This isn't the light of a transition within Ti's own d or f shells, which wasn't calculated. This hybrid's light, as it's calculated here, wasn't checked against measurement.", "Where Ti has a partly filled d or f shell, its levels are less sure, since its starting structures and spins come from semilocal functionals, and a hybrid too can misplace such a shell.", "These further numbers aren't settled. A state at a charge of +2 isn't counted, since some of the charge is in a band. If it is counted, then by HSE06's own states, at +4, +3 and +2, (+3/+2) lies 0.05 eV below the conduction-band bottom. The energy of so spread an electron depends on the cell. At its one k-point, the perfect crystal's lowest empty level lies 0.93 eV above the conduction-band bottom, and the electron gains up to 0.12 eV by exchange with itself.", "HSE06 often makes so wide a gap too narrow, by a few tenths of an eV or, in the widest, by over 2 eV, so levels may lie further from one edge or both than is given, and one just inside the true gap may be missed."], "on DD-RSH-CAM": ["Our DFT code then relaxed the perfect cell and four of the defect's structures in DD-RSH-CAM, on the same lattice. The perfect cell's atoms moved by up to 0.01 Å, which gained 0.03 eV, and the defect's structures were given the same moves beforehand. The valence-band top and the gap of 3.68 eV are DD-RSH-CAM's by our DFT code for the crystal's own cell, whose atoms were relaxed likewise, but on a k-mesh and with its symmetry kept. That hardly changed the gap. DD-RSH-CAM's share of exact exchange falls from 100% at short range to 23% at long range, which is the inverse of the crystal's electronic permittivity, and is half way between at 0.3 Å.", "At each structure's end our DFT code searched for a lower electronic state, with the net spin free. The atoms were held in that search, so it can miss a state that is lower only once they have moved. For the states that count it found none more than 0.03 eV lower.", "With r²SCAN, VASP also relaxed the states that are stable or nearly so in a larger supercell, of 160 atoms whose images lie 14.4 Å apart, and corrected them likewise. That changed their energies by −0.38 eV at +4 and −0.28 eV at +3. DD-RSH-CAM wasn't run in that cell, and its energies at those charges are given the same changes. Any other charge takes the change of the nearest one that was repeated without a trapped carrier. Where its own electron is spread and not trapped, that state takes the change of the one without it.", "As the Fermi level rises through the gap, the defect's charge seems to go from +4 to +3, then +2, then +1, then 0. (+4/+3) lies 2.72 eV above the valence-band top and 0.96 eV below the conduction-band bottom. (+3/+2) isn't settled: at a charge of +2, a further electron may well be held like the one before it, but this method can't show by how much. (+2/+1) isn't settled: at a charge of +2, a further electron may well be held like the one before it, but this method can't show by how much. (+1/0) isn't settled: at a charge of +1, a further electron may well be held like the one before it, but this method can't show by how much. It isn't known whether the defect can turn negative.", "That puts (+4/+3) 0.87 eV below HSE06's conduction-band bottom. That study's energy at a charge of +3 isn't plain r²SCAN's, whose self-interaction tends to spread a carrier. The trapped electron's energy is taken from its orbital, as calculated in the same structure without that carrier. Not all of that study's levels are settled.", "At a charge of +4, it has 6 O at 1.85 to 2.17 Å. At a charge of +3, with one unpaired electron and 82% of the atoms' spin on one Ti, it has 6 O at 1.97 to 2.26 Å.", "In DD-RSH-CAM some of the charge is in a band at a charge of +2, so that state is left out.", "The defect's own relaxation in DD-RSH-CAM gained 0.18 eV at +4 and 0.43 eV at +3. With self-interaction taken out, the study in r²SCAN traps an electron 0.87 eV from the conduction-band bottom, at a charge of +3. Methods can differ by half an eV or more on such a carrier, even on one structure.", "At a charge of +3 the defect can capture a hole from the valence-band top, which frees 2.72 eV. The atoms then move, by 2.5 amu^½ Å in mass-weighted distance, and give 1.40 eV to phonons, so the emission peaks at 1.31 eV. Of that relaxation, 0.42 eV is the correction for the cell's size, mostly for the ions' polarisation beyond it. The motion and its forces are only those within the cell. By the forces that set off that motion, the phonons' mean energy is 64 meV, and so the Huang–Rhys factor is 22. That makes the band 0.71 eV wide at half its height in the cold, and 0.77 eV at 300 K. The two states' parabolas cross 0.31 eV up, which is the classical barrier to capture without light. Any error in DD-RSH-CAM's gap passes into these energies. Stiff modes rule the phonons' mean energy, so the Huang–Rhys factor is a lower bound. This isn't the light of a transition within Ti's own d or f shells, which wasn't calculated. This hybrid's light, as it's calculated here, wasn't checked against measurement.", "Where Ti has a partly filled d or f shell, its levels are less sure, since its starting structures and spins come from semilocal functionals, and a hybrid too can misplace such a shell.", "These further numbers aren't settled. A state at a charge of +2 isn't counted, since some of the charge is in a band. If it is counted, then by DD-RSH-CAM's own states, at +4, +3 and +2, (+3/+2) lies 0.34 eV below the conduction-band bottom. The energy of so spread an electron depends on the cell. At its one k-point, the perfect crystal's lowest empty level lies 0.96 eV above the conduction-band bottom, and the electron gains up to 0.41 eV by exchange with itself.", "In our tests on oxides of Zn, Cd or main-group metals, DD-RSH-CAM's gap was usually wider than the measured one, in nine of them by 0.7 eV on average. So this gap may be too wide, and levels may lie nearer one edge or both than is given."]}, "run_times": ["HSE06 single point, with a search for lower states, in our DFT code, 2 runs (80 to 81 atoms): 12 to 14 s each on one H100.", "HSE06 relaxation, with a search for lower states, in our DFT code, 3 runs (80 to 81 atoms): 13 to 41 s each on one H200.", "HSE06 band edges of the host in our DFT code (40 atoms): 54 s on 16 vCPUs (AMD EPYC).", "HSE06 relaxation of the host's own cell in our DFT code (40 atoms): 105 s on 8 vCPUs (AMD EPYC).", "HSE06 band edges of the host in our DFT code (40 atoms): 225 s on 8 vCPUs (Intel Xeon).", "HSE06 relaxation, with a search for lower states, in our DFT code, 2 runs (81 atoms): 17 to 34 s each on one H100.", "DD-RSH-CAM single point, with a search for lower states, in our DFT code (80 atoms): 454 s on 8 vCPUs (AMD EPYC).", "DD-RSH-CAM relaxation, with a search for lower states, in our DFT code (80 atoms): 398 s on 8 vCPUs (AMD EPYC).", "DD-RSH-CAM band edges of the host in our DFT code (40 atoms): 102 s on 16 vCPUs (AMD EPYC).", "DD-RSH-CAM relaxation of the host's own cell in our DFT code (40 atoms): 226 s on 8 vCPUs (Intel Xeon).", "DD-RSH-CAM band edges of the host in our DFT code (40 atoms): 318 s on 8 vCPUs (AMD EPYC).", "DD-RSH-CAM relaxation, with a search for lower states, in our DFT code, 2 runs (81 atoms): 30 to 67 s each on one H100.", "DD-RSH-CAM relaxation, with a search for lower states, in our DFT code, 2 runs (81 atoms): 59 to 64 s each on one H200.", "DD-RSH-CAM single point, with a search for lower states, in our DFT code (81 atoms): 15 s on one H100.", "HSE06 single point of a reference in our DFT code (2 atoms): 37 s on 8 vCPUs (AMD EPYC).", "r²SCAN single point, with a search for lower states, in our DFT code, 3 runs (80 to 81 atoms): 42 to 72 s each on 8 vCPUs (AMD EPYC).", "r²SCAN single point of a reference in our DFT code (2 atoms): 6 s on 8 vCPUs (AMD EPYC)."]}